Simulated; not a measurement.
{"formula": "BaSrMgBi2", "space_group": "Cmc2_1", "property": "lattice thermal conductivity", "of": {"temperature_K": 300}, "method": {"name": "the phonons' Boltzmann equation with three-phonon, four-phonon and isotope scattering, and wave-like tunnelling between branches, on forces from r²SCAN+rVV10", "program": "The DFT code, phono3py 4.13 and FourPhonon 1.3, with our own scripts for the force constants", "known_error": "In our test of r²SCAN near 300 K on 44 crystals that are bonded in three dimensions, it lay typically 13% above single crystals' measured values and 50% above polycrystals', and one in ten was off by a factor of 2."}, "notes": ["The crystal is taken as perfectly ordered, and any mixing of its elements on one kind of site, as in a solid solution, would usually lower the conductivity, and greatly if their masses differ widely.", "The conductivity is a mean over directions, for the perfect lattice as it is at 0 K, whether or not that survives to this temperature.", "The force constants were fitted to the forces in 142 randomly displaced supercells, with Born charges found by perturbation theory with r²SCAN.", "The strongest bonds set the cubic forces' share, which says little of a loosely held atom.", "The carriers' medians are weighted by the heat that each mode carries, and that of the free path needn't be the product of the other two. These medians follow whichever modes still carry the heat, so more scattering can raise them.", "Branches are counted from the lowest at each wavevector.", "The phonons' mesh has 810 wavevectors, and a listed mode's share of the heat is that of all its equivalent wavevectors together. The modes nearest Γ also stand for the longer waves that the mesh misses, so their shares, and those of the lowest frequencies, depend on the mesh.", "Tunnelling between branches is in the conductivity, and is left out of the shares of the heat and of the medians.", "An element's sites are numbered in the order in which the structure lists them.", "Wavevectors q are in the reciprocal axes of the conventional cell. After ≡ comes the shortest equivalent one.", "The vibrations are calculated without spin–orbit coupling, which can shift them with such heavy atoms.", "The remaining notes are on the crystal's structure and ground state.", "The ground state's two gaps alone don't show whether spin–orbit coupling has inverted the bands.", "Without spin–orbit coupling, the gap in r²SCAN+rVV10 of a compound of Pb, Bi or Po can be far wider than the real one, as it is in PbTe and Bi₂Te₃.", "With spin–orbit coupling a gap in r²SCAN+rVV10 is usually too narrow, unless the bands are inverted, so it needn't be nearer the real one than the gap without."], "values": {"conductivity_W_per_m_K": 1.6, "conductivity_by_axis_W_per_m_K": {"a": 2.2, "b": 1.3, "c": 1.2}, "isotopically_pure_conductivity_W_per_m_K": 1.6, "conductivity_in_100_nm_grains_W_per_m_K": 1.1, "conductivity_by_axis_within_one_100_nm_grain_W_per_m_K": {"a": 1.6, "b": 0.9, "c": 0.94}, "frequency_below_which_heat_is_carried_in_100_nm_grains_cm-1": {"50%": 39, "90%": 80}, "percent_of_heat_by_the_lowest_three_branches_in_100_nm_grains": 55, "lattice_thermal_diffusivity_mm2_per_s": 1.5, "isochoric_heat_capacity_MJ_per_m3_K": 1.09, "heat_carriers": {"median_free_path_nm": 25, "median_speed_km_per_s": 1.4, "median_lifetime_ps": 16, "percent_of_heat_capacity_that_carries_half_the_heat": 1.5}, "frequency_below_which_heat_is_carried_cm-1": {"50%": 30, "90%": 75}, "percent_of_heat_by_frequency_cm-1": {"0 to 10": 6, "10 to 20": 22, "20 to 30": 21, "30 to 40": 13, "40 to 50": 11, "50 to 60": 8, "60 to 70": 5, "70 to 80": 6, "80 to 90": 2, "90 to 100": 1, "over 100": 4}, "percent_of_heat_by_branch": {"1": 20, "2": 20, "3": 26, "4": 7, "5": 3, "6": 4, "7 to 30": 20}, "modes_that_carry_the_most_heat": [{"branch": 3, "at": "q = (1/15, 0, 0)", "equivalent_wavevectors": 2, "frequency_cm-1": 15, "speed_km_per_s": 3.4, "lifetime_ps": 120, "percent_of_heat": 4.0}, {"branch": 2, "at": "q = (1/15, 1/3, 1/9)", "equivalent_wavevectors": 8, "frequency_cm-1": 15, "speed_km_per_s": 1.7, "lifetime_ps": 68, "percent_of_heat": 2.1}, {"branch": 3, "at": "q = (0, 0, 1/9)", "equivalent_wavevectors": 2, "frequency_cm-1": 11, "speed_km_per_s": 2.2, "lifetime_ps": 120, "percent_of_heat": 1.9}, {"branch": 3, "at": "q = (1/15, 1/3, 1/9)", "equivalent_wavevectors": 8, "frequency_cm-1": 28, "speed_km_per_s": 3.1, "lifetime_ps": 17, "percent_of_heat": 1.8}, {"branch": 3, "at": "q = (1/15, 0, 1/9)", "equivalent_wavevectors": 4, "frequency_cm-1": 21, "speed_km_per_s": 3.1, "lifetime_ps": 34, "percent_of_heat": 1.8}, {"branch": 1, "at": "q = (1/15, 0, 1/9)", "equivalent_wavevectors": 4, "frequency_cm-1": 10, "speed_km_per_s": 1.4, "lifetime_ps": 160, "percent_of_heat": 1.8}, {"branch": 3, "at": "q = (0, 1/3, 1/9)", "equivalent_wavevectors": 4, "frequency_cm-1": 21, "speed_km_per_s": 2.7, "lifetime_ps": 39, "percent_of_heat": 1.7}, {"branch": 3, "at": "q = (0, 1/3, 0)", "equivalent_wavevectors": 2, "frequency_cm-1": 18, "speed_km_per_s": 2.9, "lifetime_ps": 48, "percent_of_heat": 1.7}], "heat_capacity_weighted_anharmonic_linewidth_percent_of_frequency": 1.5, "cubic_forces_at_classical_thermal_displacements_percent_of_harmonic": 19, "four_phonon_percent_of_heat_carrying_phonons_scattering": 12, "tunnelling_percent_of_conductivity": 4}, "structure": {"cell": {"a": 4.951, "b": 18.918, "c": 7.881}, "sites": [["Ba", "4a", 0, 0.201, 0], ["Sr", "4a", 0, 0.0228, 0.3029], ["Mg", "4a", 0, 0.4067, 0.1404], ["Bi", "4a", 0, 0.1667, 0.5471], ["Bi", "4a", 0, 0.4382, 0.5183]], "relaxed_in": "r²SCAN+rVV10", "starting_structure": "a guess, made by putting other elements into another crystal's structure, and relaxing or resizing it with learned potentials"}, "ground_state": {"method": "r²SCAN+rVV10", "program": "dft", "energy_above_hull_meV_per_atom": 0, "magnetic_order": "none"}, "notes_on_the_results": {"notes": ["The conductivity would be 15% higher without four-phonon scattering, and 1% lower in the relaxation-time approximation.", "Our own correction for the longest sound waves, which phono3py's mesh samples poorly, gives 10% of the conductivity.", "The grains' walls are taken to scatter every phonon. The conductivity in grains includes 0.06 W/(m K) of tunnelling, which was calculated again with the walls' scattering added to the modes' widths. The values by axis within one grain include tunnelling.", "Tunnelling isn't calculated again for the mean values without four-phonon scattering and with one isotope of each element, but is held at 0.06 W/(m K).", "By the fitted force constants, the lowest optical mode at Γ is 46 cm⁻¹, moving the atoms mostly along b, with 69% of its kinetic energy on Bi (38% on Bi2 and 30% on Bi1) and 26% on Ba; and the lowest mode of the waves that double the cell, at the zone-boundary point q = (1, 0, 0) ≡ (0, 1, 0), is 21 cm⁻¹, moving the atoms mostly along c, with 73% of its kinetic energy on Bi (43% on Bi2 and 30% on Bi1) and 17% on Sr. Under 40 cm⁻¹ the fit can be off by tens of cm⁻¹, and can hide a weak instability. A mode can be low because its atoms are heavy, so these shares needn't show which atom is held most loosely.", "A separate calculation of its harmonic spectrum, by frozen waves, found no imaginary mode at its own wavevectors."]}, "run_times": {"this_property": ["Drawing of randomly displaced supercells: 1 s on 4 vCPUs (Intel Xeon).", "r²SCAN+rVV10 single point, 146 runs: from 9 s (30 atoms, 2×2×2 k-mesh) to 30 s (50 atoms, 2×2×2 k-mesh) on 16 vCPUs (AMD EPYC), summing to 38 min.", "r²SCAN DFPT permittivity and Born charges with their ground state (10 atoms, 60 k-points, 360-point k-mesh for the density and further k-points of its own for the field's response): 2.8 min on 16 vCPUs (AMD EPYC).", "phono3py and FourPhonon, phonon Boltzmann transport with three-phonon scattering and randomly sampled four-phonon processes, after a fit of force constants to given forces (10 atoms, 810 three-phonon q-points): 4.0 min on 16 vCPUs (AMD EPYC).", "Together these used 12 vCPU-hours."]}}